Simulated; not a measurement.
{"formula": "C15H17Br2FeN2O3", "space_group": "P-1", "property": "relaxed structure and formation energy", "method": {"name": "r²SCAN+rVV10", "program": "dft", "known_error": "On molecular and organic crystals with hydrogen in our tests, none with a Hubbard U, it put 14 formation energies 0.1 eV per atom below their measured enthalpies, and made volumes 5% too small, on average. Its competing phases and elements may have used any of our builds. Put on one zero, their energies agreed within 0.13 meV per atom in nine of ten, but about one magnetic run in fifty ended in another state."}, "notes": ["The hull is built from a list of measured and predicted phases of these elements, in the same method. Most of those were relaxed by a learned potential and then loosely by DFT, which in a few left the potential's cell as it was.", "In our tests the cohesive energies of 22 transition metals missed by 0.4 eV per atom on average, and a compound carries its elements' errors in proportion.", "The formation energy leaves out zero-point energy, which matters with so much hydrogen, and in our tests those of compounds rich in N–H bonds lay 0.06 to 0.19 eV per atom below their measured enthalpies.", "The cohesive energy is relative to free atoms, and not to free molecules.", "An organic compound can lie far above the hull and still keep, since its bonds change only over high barriers.", "The groups are judged by their atoms' distances, and leave out bonds to metals.", "A label such as N1 counts that element's sites, in the structure's order.", "Our list of phases has no other structure of this formula, so none was compared.", "Without a U, the gap in r²SCAN+rVV10 of a compound with moments on an open d shell can be several times too narrow.", "r²SCAN+rVV10 can choose the wrong magnetic order, or give one to a crystal that really has none."], "caution": "Some of these results are doubtful; see the notes after them.", "values": {"formation_energy_eV_per_atom": -0.191, "energy_above_hull_meV_per_atom": 266, "cohesive_energy_eV_per_atom": 4.73, "band_gap_eV": 1.57, "gap_is_direct": false, "least_direct_gap_eV": 1.58, "density_g_per_cm3": 1.98, "volume_Å3_per_atom": 10.24, "magnetic_order": "antiferromagnetic", "kind_of_order_is_decided_in_this_method": true, "net_moment_μB_per_formula_unit": 0.0, "covalent_groups_of_non_metals_per_formula_unit": {"C13H11Br2N2O": 1, "CH3O": 2}, "dimensions_of_bonding": 0, "is_polar": false, "nearest_neighbours_Å": {"N–H": 1.03, "H–C": 1.08, "C–O": 1.31, "N–C": 1.34, "C–C": 1.38, "C–Br": 1.9, "Fe–O": 1.9}, "neighbours": {"N1": "1 H at 1.03 Å, 2 C at 1.46 and 1.47 Å (C–N–C 114°) and 1 Fe at 2.27 Å", "N2": "2 C at 1.34 Å (120° apart) and 1 Fe at 2.15 Å", "H1, H2, H3, H5, H6, H7, H8, H9, H10, H11, H12, H13, H14, H15, H16 and H17": "1 C at 1.08 to 1.10 Å", "H4": "1 N at 1.03 Å, facing 1 O at 1.99 Å (N–H···O 163°)", "Fe": "4 O at 1.90 to 2.04 Å and 2 N at 2.15 and 2.27 Å [FeO₄N₂ octahedron, angles 76 to 101°]", "C1": "1 H at 1.08 Å, 1 N at 1.34 Å and 1 C at 1.38 Å (N–C–C 122°)", "C2 and C7": "2 H at 1.09 to 1.10 Å (108° apart), 1 N at 1.46 to 1.47 Å and 1 C at 1.50 to 1.51 Å (N–C–C 112°)", "C3, C4, C9, C12 and C14": "1 H at 1.08 Å and 2 C at 1.38 to 1.39 Å (C–C–C 118 to 120°)", "C5": "3 C (1 at 1.39, 1 at 1.42 and 1 at 1.50 Å)", "C6": "1 N at 1.34 Å and 2 C at 1.39 and 1.51 Å", "C8 and C15": "2 C at 1.39 to 1.41 Å (121 to 123° apart) and 1 Br at 1.90 Å", "C10": "1 O at 1.31 Å and 2 C at 1.41 and 1.42 Å", "C11 and C13": "3 H at 1.09 to 1.10 Å and 1 O at 1.40 to 1.41 Å", "O1": "1 C at 1.41 Å and 2 Fe at 1.97 and 2.04 Å", "O2 and O3": "1 C at 1.31 to 1.40 Å and 1 Fe at 1.90 to 1.95 Å (C–O–Fe 120 to 123°)", "Br1 and Br2": "1 C at 1.90 Å"}, "shortest_distances_of_other_pairs_Å": {"Fe–Fe": 3.05}, "lowest_mixture_of_other_formulas": [{"formula": "C", "share_of_atoms": 0.34}, {"formula": "NH4Br", "space_group": "P-43m", "share_of_atoms": 0.3, "formation_energy_eV_per_atom": -0.6, "structure_is_from": "the Materials Project"}, {"formula": "CH4", "space_group": "I-43m", "share_of_atoms": 0.177, "formation_energy_eV_per_atom": -0.258, "structure_is_from": "the Materials Project"}, {"formula": "H2O", "space_group": "R-3", "share_of_atoms": 0.125, "formation_energy_eV_per_atom": -1.067, "structure_is_from": "the Materials Project"}, {"formula": "Fe3O4", "space_group": "Fd-3m", "share_of_atoms": 0.058, "formation_energy_eV_per_atom": -1.677, "structure_is_from": "the Materials Project"}], "energy_above_that_mixture_meV_per_atom": 266}, "structure": {"cell": {"a": 8.084, "b": 8.378, "c": 13.525, "alpha": 86.31, "beta": 84.89, "gamma": 63.89}, "sites": [["N", "2i", 0.0482, 0.2222, 0.4099], ["N", "2i", 0.064, 0.4464, 0.2598], ["H", "2i", 0.0081, 1.0008, 0.6057], ["H", "2i", 0.0692, 0.3048, 0.8046], ["H", "2i", 0.0645, 0.0508, 0.7615], ["H", "2i", 0.0842, 0.2003, 0.4821], ["H", "2i", 0.103, 0.6063, 0.0297], ["H", "2i", 0.1848, 0.8139, 0.5453], ["H", "2i", 0.1998, 0.6838, 0.3768], ["H", "2i", 0.2616, 0.0205, 0.3222], ["H", "2i", 0.3238, 0.1663, 0.3815], ["H", "2i", 0.3362, 0.2888, 0.0095], ["H", "2i", 0.3584, 0.464, 0.3458], ["H", "2i", 0.3729, 0.5501, 0.4592], ["H", "2i", 0.3697, 0.9791, 0.5902], ["H", "2i", 0.3875, 0.0771, 0.1542], ["H", "2i", 0.3826, 0.0834, 0.6974], ["H", "2i", 0.4183, 0.6223, 0.9474], ["H", "2i", 0.4368, 0.1558, 0.5784], ["Fe", "2i", 0.0872, 0.4763, 0.5988], ["C", "2i", 0.0345, 0.5605, 0.1822], ["C", "2i", 0.0788, 0.8549, 0.607], ["C", "2i", 0.1296, 0.5098, 0.0907], ["C", "2i", 0.1479, 0.91, 0.7755], ["C", "2i", 0.1691, 0.7905, 0.7034], ["C", "2i", 0.1869, 0.2761, 0.25], ["C", "2i", 0.2144, 0.1594, 0.3424], ["C", "2i", 0.2377, 0.8484, 0.8626], ["C", "2i", 0.2585, 0.3336, 0.08], ["C", "2i", 0.2802, 0.6053, 0.7171], ["C", "2i", 0.2768, 0.5487, 0.4076], ["C", "2i", 0.2872, 0.2151, 0.1604], ["C", "2i", 0.3431, 0.1081, 0.6201], ["C", "2i", 0.3483, 0.6689, 0.8795], ["C", "2i", 0.3687, 0.5512, 0.8068], ["O", "2i", 0.1566, 0.4829, 0.4556], ["O", "2i", 0.1574, 0.2283, 0.6142], ["O", "2i", 0.2978, 0.4919, 0.6503], ["Br", "2i", 0.2213, 0.0121, 0.9586], ["Br", "2i", 0.4725, 0.6938, 0.1724]], "relaxed_in": "r²SCAN+rVV10", "before_relaxation": {"source": "a measured one from the Crystallography Open Database", "space_group": "P-1", "cell": {"a": 8.185, "b": 8.45, "c": 13.627, "alpha": 86.44, "beta": 84.86, "gamma": 64}, "sites": [["N", "2i", 0.0486, 0.2262, 0.4071], ["N", "2i", 0.0647, 0.4491, 0.2596], ["H", "2i", 0.0071, 0.9816, 0.6099], ["H", "2i", 0.0496, 0.3167, 0.8082], ["H", "2i", 0.0742, 0.0279, 0.7663], ["H", "2i", 0.0868, 0.192, 0.4704], ["H", "2i", 0.1048, 0.5961, 0.0381], ["H", "2i", 0.1709, 0.8217, 0.5539], ["H", "2i", 0.2141, 0.6606, 0.3825], ["H", "2i", 0.2438, 0.0403, 0.3199], ["H", "2i", 0.3174, 0.1578, 0.3731], ["H", "2i", 0.3204, 0.2989, 0.0182], ["H", "2i", 0.3509, 0.4611, 0.3572], ["H", "2i", 0.3611, 0.5418, 0.4584], ["H", "2i", 0.363, 0.9993, 0.5921], ["H", "2i", 0.3681, 0.101, 0.1516], ["H", "2i", 0.3691, 0.0912, 0.69], ["H", "2i", 0.4095, 0.6256, 0.9362], ["H", "2i", 0.4176, 0.1599, 0.5844], ["Fe", "2i", 0.0843, 0.4767, 0.5991], ["C", "2i", 0.036, 0.564, 0.183], ["C", "2i", 0.0761, 0.8517, 0.6091], ["C", "2i", 0.1275, 0.5134, 0.0916], ["C", "2i", 0.1484, 0.9055, 0.7763], ["C", "2i", 0.1665, 0.7865, 0.7049], ["C", "2i", 0.1853, 0.2798, 0.248], ["C", "2i", 0.2137, 0.1615, 0.3392], ["C", "2i", 0.2389, 0.8446, 0.8616], ["C", "2i", 0.2545, 0.3372, 0.0799], ["C", "2i", 0.2754, 0.605, 0.7174], ["C", "2i", 0.2794, 0.5413, 0.4102], ["C", "2i", 0.2827, 0.2208, 0.1584], ["C", "2i", 0.3404, 0.1112, 0.6207], ["C", "2i", 0.3481, 0.6668, 0.8773], ["C", "2i", 0.366, 0.5503, 0.8056], ["O", "2i", 0.1523, 0.4842, 0.4571], ["O", "2i", 0.1565, 0.2303, 0.6144], ["O", "2i", 0.2936, 0.4895, 0.651], ["Br", "2i", 0.223, 0.0063, 0.9573], ["Br", "2i", 0.4791, 0.693, 0.174]]}}, "measured": ["Measured at 100 K: a = 8.185 Å, b = 8.450 Å, c = 13.627 Å, α = 86.44°, β = 84.86° and γ = 64.00° (Inorganic Chemistry, 2011; COD 4326060). The relaxed volume is 2.9% smaller. In the measured cell, the relaxed fractional coordinates put every atom but H within 0.07 Å of its measured place, and every H within 0.20 Å. A measured place of H is often rough, above all where it was found with X-rays, which hardly see H and put it too near the atom that it is bonded to."], "notes_on_the_results": {"notes": ["DFT reaches this structure both by itself and after a learned potential has taken the relaxation's first steps. No distortion of lower symmetry was looked for, except any that an order of spins or orbitals brings, so the crystal may be unstable against one.", "Some of its opposed spins lie within one molecule or ion, so they may only be paired there, with no long-range order.", "Through its 2 N and 4 O, Fe shares an edge with 1 Fe. That count leaves out C and Br.", "The strongest bonds, judged by their lengths, form separate Fe₂C₃₀O₆N₄H₃₄Br₄ groups, and the shortest contact between those is H–H at 2.22 Å. Between atoms other than H it is C–C at 3.26 Å.", "The formation energy is relative to N₂ molecules, H₂ molecules, ferromagnetic bcc Fe, graphite, O₂ molecules and solid Br₂.", "The band gap is indirect, from the zone-boundary point k = (0, 0, 0.5) to the zone-boundary point k = (0.5, 0, 0.5). The least direct gap lies at the zone-boundary point k = (0, 0, 0.5). Here k is in the reciprocal axes of the conventional cell."]}, "run_times": {"relaxation_and_ground_state": ["The learned potential PET-OMat, first guess at the structure, which DFT may not use (80 atoms): 47 s on 4 vCPUs (Intel Xeon).", "r²SCAN+rVV10 single point, 25 runs: from 8 s (80 atoms, 12 k-points, light settings) to 96 s (160 atoms, 6 k-points, spin-polarised, light settings) on 16 vCPUs, summing to 10 min.", "r²SCAN+rVV10 relaxation, 8 runs (80 atoms): from 32 s (60 k-points, 2 steps) to 2.4 min (18 k-points, spin-polarised, 10 steps) on 16 vCPUs, summing to 11 min.", "r²SCAN+rVV10 single point with band energies, 2 runs (80 atoms, 60 k-points, spin-polarised): 3.1 min (bands at 95 k-points) and 3.8 min (bands at 45 k-points) on 16 vCPUs (Intel Xeon).", "Together these used 7.5 vCPU-hours."]}}